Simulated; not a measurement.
{"formula": "Sc3MnRh4", "space_group": "P4/mmm", "property": "electric field gradients and quadrupole couplings", "method": {"name": "r²SCAN", "program": "dft", "known_error": "In our tests on 74 crystals, none a known magnet or with a U, 83 quadrupole couplings lay typically 10% from the measured ones, but small ones can be far off, and in four salts with nearly degenerate d orbitals Fe's Mössbauer splittings were mostly 1.6 to 3 times too large."}, "notes": ["The gradients are for atoms at rest. Vzz is the tensor's principal value of largest size. A coupling is the size of eQVzz/h, for the isotope's tabulated quadrupole moment Q (Stone, IAEA, INDC(NDS)-0833, 2021). A site's number counts its element's sites in the structure's order.", "The gradients are those of the magnetic state, whose order, uneven filling of the orbitals or slight distortion can give a site a gradient or an asymmetry that the structure's symmetry forbids. Where it makes a site's atoms differ, the largest is given. An NQR line leaves out the hyperfine field of that order, which would split it.", "The remaining notes are on the crystal's structure and ground state.", "r²SCAN can give a metal moments that are too large, or that the real one lacks, and can choose the wrong order."], "caution": "Some of these results are doubtful; see the notes after them.", "structure": {"cell": {"a": 3.183, "c": 12.568}, "sites": [["Sc", "1a", 0, 0, 0], ["Sc", "2g", 0, 0, 0.2589], ["Mn", "1b", 0, 0, 0.5], ["Rh", "2h", 0.5, 0.5, 0.1275], ["Rh", "2h", 0.5, 0.5, 0.3814]], "relaxed_in": "r²SCAN", "starting_structure": "a calculated one from the Alexandria database"}, "values": {"sites": {"Sc1": {"Vzz_1e21_V_per_m2": -0.13, "asymmetry": 0.0, "Vzz_axis": "along c", "isotope": "45Sc", "quadrupole_coupling_size_MHz": 0.707, "highest_NQR_line_MHz": 0.152}, "Sc2": {"Vzz_1e21_V_per_m2": -0.19, "asymmetry": 0.0, "Vzz_axis": "along c (towards a neighbouring Mn)", "isotope": "45Sc", "quadrupole_coupling_size_MHz": 0.997, "highest_NQR_line_MHz": 0.214}, "Mn": {"Vzz_1e21_V_per_m2": 0.31, "asymmetry": 0.0, "isotope": "55Mn", "quadrupole_coupling_size_MHz": 2.46, "highest_NQR_line_MHz": 0.739}, "Rh1": {"Vzz_1e21_V_per_m2": 0.43, "asymmetry": 0.0}, "Rh2": {"Vzz_1e21_V_per_m2": 0.44, "asymmetry": 0.0}}}, "ground_state": {"method": "r²SCAN", "program": "dft", "energy_above_hull_meV_per_atom": 26, "magnetic_order": "ferromagnetic"}, "notes_on_the_results": {"notes": ["At Sc1, a coarser mesh of k-points changes the gradient by 25%.", "At Sc2, a coarser mesh of k-points changes the gradient by 9%.", "At Mn, Rh1 and Rh2, a coarser mesh of k-points may change the gradient by up to a quarter, or by 0.04 × 10²¹ V/m² where it is small.", "The remaining notes are on the crystal's structure and ground state.", "Another structure of this formula, one built by analogy with a form of Sc₃Rh₄Ga, in space group R-3m, lies 23 meV per atom below the crystal."]}, "run_times": {"this_property": ["r²SCAN single point with electric field gradients, 2 runs (8 atoms, spin-polarised): 29 s (1,452 k-points) and 46 s (3,240 k-points) on 16 vCPUs (AMD EPYC)."]}}